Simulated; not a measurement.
{"formula": "Ag2HfF7", "space_group": "C2/c", "property": "band gap", "method": {"name": "HSE06, without phonons or spin–orbit coupling, but for the values that name the coupling", "program": "dft", "known_error": "We have no test on such magnets, and in our tests on 44 magnetic insulators of 3d metals HSE06 missed the measured gap by 0.7 eV on average."}, "notes": ["The least direct gap is taken within one spin.", "That is with the moments along c, and is only an estimate, since a magnet's band edges may be other states in the two methods.", "Coordinates of k are in the reciprocal axes of the conventional cell.", "The remaining notes are on the crystal's structure and ground state.", "r²SCAN can choose the wrong magnetic order, or give one to a crystal that really has none."], "caution": "The crystal's structure or ground state is in some doubt; see the notes after the results.", "values": {"band_gap_eV": 0.75, "gap_type": "indirect", "valence_top_at": "zone-boundary point k = (1, 0, 0)", "conduction_bottom_at": "Γ", "least_direct_gap_eV": 0.93, "least_direct_gap_at": "Γ", "band_gap_with_spin_orbit_eV": 0.74, "sizes_of_the_largest_moments_within_atomic_spheres_μB": {"Ag": 0.32, "F": 0.18}}, "structure": {"cell": {"a": 11.885, "b": 6.285, "c": 7.378, "beta": 120.18}, "sites": [["Ag", "8f", 0.1643, -0.0049, 0.2274], ["Hf", "4e", 0, 0.5054, 0.25], ["F", "4e", 0, 0.884, 0.25], ["F", "8f", 0.0753, 0.3588, 0.054], ["F", "8f", 0.1214, 0.2628, 0.4203], ["F", "8f", 0.1837, 0.3696, 0.8267]], "relaxed_in": "r²SCAN", "starting_structure": "a calculated one from the Alexandria database"}, "ground_state": {"method": "r²SCAN", "program": "dft", "energy_above_hull_meV_per_atom": 18, "band_gap_eV": 0.34, "band_gap_with_spin_orbit_eV": 0.33, "magnetic_order": "ferromagnetic", "kind_of_order_is_decided_in_this_method": false}, "notes_on_the_results": {"notes": ["Both edges belong to the minority spin.", "The gap with spin–orbit coupling is HSE06's, less the 0.01 eV that the coupling takes from the gap in r²SCAN on this structure.", "The remaining notes are on the crystal's structure and ground state.", "The crystal's relaxation moved far from the starting structure.", "The magnetic order is undecided, since the lowest states are too close to rank with confidence.", "The gap depends on the order: in r²SCAN and on the same k-points, another state, with opposed spins and no net moment, has a gap that is 0.12 eV wider."]}, "run_times": {"this_property": ["HSE06 single point with band energies (20 atoms, 30 k-points, bands at 4 k-points, spin-polarised): 78 s on 16 vCPUs (AMD EPYC).", "PBEsol+U single point, 2 runs (20 atoms, 16 k-points, spin-polarised): 10 to 13 s each on 4 vCPUs (AMD EPYC).", "PBEsol+U search for the lowest filling of the orbitals (20 atoms, 16 k-points, spin-polarised, light settings): 11 s on 4 vCPUs (AMD EPYC).", "HSE06 single point with band energies (20 atoms, 30 k-points, bands at 4 k-points, spin-polarised): 3.4 min on 16 vCPUs (AMD EPYC).", "Together these used 77 vCPU-minutes."]}}